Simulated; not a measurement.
{"formula": "MgCuAgAu", "space_group": "P4/nmm", "property": "Bader charges", "method": {"name": "r²SCAN, with Bader's analysis of the density", "program": "our DFT code", "known_error": "In our tests on over 100 crystals, our DFT code's and VASP's mean charges of an element differed by 0.01 e in the median, and by about 0.3 e at most, in perchlorates, where our DFT code's match a calculation with all the electrons."}, "notes": ["A Bader charge is not an oxidation state: in a salt it's usually smaller, and in an alloy it also counts how the atoms share the space.", "Our own script averages the atoms' charges, and gives any maximum of the density on a bond between two like atoms of a non-metal or metalloid to those atoms.", "Electrons between the atoms, as in an electride, count as an atom's unless the density has a maximum there.", "The values leave out spin–orbit coupling."], "structure": {"origin_choice": 2, "cell": {"a": 3.994, "c": 7.965}, "sites": [["Mg", "2c", 0.25, 0.25, 0.235], ["Cu", "2a", 0.75, 0.25, 0], ["Ag", "2b", 0.75, 0.25, 0.5], ["Au", "2c", 0.25, 0.25, 0.7767]], "relaxed_in": "r²SCAN", "starting_structure": "a calculated one from the Alexandria database"}, "values": {"mean_charges_e": {"Mg": 1.61, "Cu": -0.19, "Ag": -0.32, "Au": -1.1}, "mean_basin_volumes_Å3": {"Mg": 5.7, "Cu": 14.7, "Ag": 19.4, "Au": 23.8}}, "ground_state": {"method": "r²SCAN", "program": "our DFT code", "energy_above_hull_meV_per_atom": 66, "magnetic_order": "none"}, "run_times": {"this_property": ["Our DFT code, r²SCAN single point with Bader charges (8 atoms, 648 k-points): 31 s on 4 vCPUs (Intel Xeon)."]}}